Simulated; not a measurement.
{"formula": "ZnTiAs2O6", "space_group": "Cm", "property": "elastic stiffness", "method": {"name": "r²SCAN, from the stresses under strains of about 1% with the atoms relaxed, at 0 K", "program": "dft", "known_error": "In our tests of r²SCAN on semiconductors and insulators without moments, the bulk modulus was typically 6% from the measured one (167 crystals), and the shear modulus 4%, mostly too high (57)."}, "notes": ["The constants are the independent ones, in Voigt's notation, with x along a and y in the plane of a and b.", "The first three moduli are a polycrystal's, as Hill's means of Reuss's and Voigt's bounds, and they give the sound speeds and the Debye temperature. The hydrostatic bulk modulus is a single crystal's, in the limit of zero pressure. The minimum conductivity is Cahill's estimate of what vibrations alone would carry in the same solid fully disordered, at high temperature, and isn't the crystal's.", "An elastically stable crystal can still have unstable vibrations.", "The remaining notes are on the crystal's structure and ground state.", "In a wide-gap oxide of Ti, V, Nb, Ta, Mo or W, the gap in r²SCAN is typically 0 to 15% below the measured edge of absorption, by our tests."], "caution": "Some of these results are doubtful; see the notes after them.", "values": {"bulk_modulus_GPa": 72.3, "shear_modulus_GPa": 26.9, "young_modulus_GPa": 71.7, "poisson_ratio": 0.33, "elastically_stable": true, "elastic_constants_GPa": {"C11": 180, "C12": 106, "C13": 29.8, "C22": 193, "C23": 37.0, "C33": 86.1, "C44": 17.2, "C55": 15.4, "C66": 34.2, "C15": 13.8, "C25": 11.1, "C35": 15.4, "C46": 9.2}, "density_g_per_cm3": 4.37, "hydrostatic_bulk_modulus_GPa": 55.1, "bulk_modulus_bounds_GPa": [55.1, 89.4], "shear_modulus_bounds_GPa": [21.3, 32.4], "universal_anisotropy_index": 3.2, "bulk_over_shear_modulus": 2.69, "young_moduli_along_x_y_z_GPa": [117, 126, 67.0], "linear_compressibilities_along_x_y_z_per_TPa": [3.81, 1.65, 12.7], "longitudinal_sound_speed_km_per_s": 4.98, "transverse_sound_speed_km_per_s": 2.48, "mean_sound_speed_km_per_s": 2.78, "debye_temperature_K": 347, "minimum_lattice_thermal_conductivity_W_per_m_K": 0.97}, "structure": {"cell": {"a": 9.525, "b": 5.705, "c": 6.402, "beta": 128.25}, "sites": [["Zn", "2a", 0, 0, 0], ["Ti", "2a", 0.4969, 0, 0.5647], ["As", "2a", 0.1756, 0, 0.5988], ["As", "2a", 0.6842, 0, 0.0921], ["O", "2a", 0.2411, 0, 0.385], ["O", "2a", 0.7604, 0, 0.8926], ["O", "4b", 0.0221, 0.2413, 0.4169], ["O", "4b", 0.0245, 0.2829, 0.8618]], "relaxed_in": "r²SCAN", "starting_structure": "a calculated one from the Alexandria database"}, "ground_state": {"method": "r²SCAN", "program": "dft", "energy_above_hull_meV_per_atom": 76, "magnetic_order": "none"}, "notes_on_the_results": {"notes": ["The crystal is so anisotropic that its polycrystal's moduli are only a rough guide.", "The remaining notes are on the crystal's structure and ground state.", "The crystal's relaxation began in space group P1 with 10 atoms in the primitive cell, and ended within 0.03 Å of the higher symmetry of space group Cm."]}, "run_times": {"this_property": ["r²SCAN relaxation in a fixed cell for the elastic constants, 13 runs (10 atoms, 150 k-points): from 10 s (1 step) to 26 s (6 steps) on 16 vCPUs (AMD EPYC), summing to 4.4 min."]}}